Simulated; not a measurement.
{"formula": "PbCuNiF6", "space_group": "C2/c", "property": "altermagnetism and spin splitting", "method": {"name": "r²SCAN+U (U = 3 eV on Cu and 2.4 eV on Ni)", "program": "dft", "known_error": "Its classing of a given order agreed with a second analysis for all 137 antiferromagnets in our tests, so it is as sure as the calculated order and structure."}, "notes": ["In the calculated order, spins are opposed in all of the Cu–Ni pairs at 3.03 Å and in none at 3.11 Å. The real crystal's pattern can be another.", "The values leave out spin–orbit coupling.", "The remaining notes are on the crystal's structure and ground state.", "In our tests on five chlorides and bromides, the gap in r²SCAN with a U was up to 1.5 eV too narrow. We have tested no fluoride, whose gap may be several eV too narrow.", "r²SCAN+U can choose the wrong magnetic order, or give one to a crystal that really has none.", "Where Cu is beyond divalent, the gap and the moments can be false: r²SCAN with a U gave both to LaCuO₃, whose films are paramagnetic metals (Wang et al., arXiv:2504.07369, 2025).", "With a U, an order of the d orbitals can distort a crystal far more than it really does."], "values": {"is_altermagnet": false, "largest_spin_moment_within_a_sphere_μB": 1.75}, "structure": {"cell": {"a": 5.211, "b": 9.317, "c": 10.554, "beta": 91.06}, "sites": [["Pb", "4a", 0, 0, 0], ["Cu", "4e", 0, 0.3331, 0.25], ["Ni", "4e", 0, 0.6666, 0.25], ["F", "8f", 0.1376, 0.4928, 0.6452], ["F", "8f", 0.1886, 0.1847, 0.1389], ["F", "8f", 0.1922, 0.1802, 0.6504]], "relaxed_in": "r²SCAN+U (U = 3 eV on Cu and 2.4 eV on Ni)", "starting_structure": "a calculated one from the Alexandria database"}, "ground_state": {"method": "r²SCAN+U", "program": "dft", "energy_above_hull_meV_per_atom": 29, "magnetic_order": "antiferromagnetic"}, "notes_on_the_results": {"notes": ["It isn't an altermagnet, since a translation takes one spin's atoms to the other's, which makes the two spins' bands the same at every k-point. None of the orders that were searched is one.", "The remaining notes are on the crystal's structure and ground state.", "The crystal's relaxation began in space group P-31c with 18 atoms in the primitive cell, and didn't keep that symmetry."]}}